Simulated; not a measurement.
{"material": "amorphous Ta₀.₆Al₀.₄O₂.₁ on InGaAs₂", "family": "amorphous insulators on silicon, germanium and other cubic channels", "design": {"channel": "InGaAs2", "host": "Ta", "guest": "Al", "share": 0.4, "nitrogen": 0}, "what": "one cell of amorphous Ta₀.₆Al₀.₄O₂.₁", "formula": "Al14Ta20O71", "method": "Quenched from the melt with the learned potential PET-MAD, which also gave the vibrations, and relaxed with its cell in r²SCAN (our DFT code). The gap with vibrations is from one snapshot, so its difference from the gap at rest is noisy. A gap is at Γ. It passes over one filled level for every 20 anions, and up to as many empty ones that are spread over fewer than ten atoms. The optical permittivity is from r²SCAN in VASP.", "check_against_measurements": {"summary": "This method failed its check, against internal photoemission from one group on 12 channels and photoemission from seven groups on silicon. Between channels, a change in the insulator's conduction edge over the channel's valence edge was 0.68 eV off (root mean square), where 0.5 was allowed and predicting no change gives 0.70. A change of insulator was 0.69 eV off for electrons, against 0.64, and 0.87 for holes, against 0.92. Without silica, both were about twice as far off as predicting no change. Against internal photoemission, the conduction edges of insulators other than silica lay 0.5 eV too low on silicon, on average, and 0.5 eV too high on germanium. Barriers for holes were 0.7 eV too high on average, and Al₂O₃'s and HfO₂'s on silicon 0.9 to 2.3 eV too high. Nine of the alloy channels weren't compared, SiGe among them. The channel's gap, which the barrier for electrons subtracts, is unchecked, as are the density, the permittivity and the bonds.", "properties": {}}, "caveats": ["By our own rule, a cell is partly crystallised if its cations' strongest Bragg peak is over half a perfect crystal's. Glassy ones have 0.15 to 0.4 of it, and some lie between.", "The hybrid's gaps of these glasses can miss those of real films by about 2 eV either way. Silica's is 9.9 eV against a measured 8.9 (Afanas'ev and Stesmans, 2000)."], "quench_ps": 13.8, "partly_crystallised": false, "density_g_cm3": 5.338, "optical_permittivity_zz": 3.161, "gap_ev": {"r2scan": 3.979, "hse06": 5.099, "dielectric_dependent_pbe0": 6.511, "dielectric_dependent_pbe0_with_vibrations": 6.519}, "cations": {"Al": {"anions_around": 4.0, "median_bond_angstrom": 1.768}, "Ta": {"anions_around": 5.25, "median_bond_angstrom": 1.922}}, "largest_force_left_ev_angstrom": 0.055, "structure_from_learned_potential": {"lattice_angstrom": [[11.613, 0.0, 0.0], [0.0, 11.613, 0.0], [0.0, 0.0, 11.613]], "sites_fractional": [["O", 0.0586, 0.1636, 0.9221], ["Al", 0.6409, 0.1361, 0.7155], ["Ta", 0.0097, 0.0535, 0.0222], ["O", 0.5197, 0.718, 0.58], ["Al", 0.9702, 0.8549, 0.5184], ["O", 0.4624, 0.0781, 0.2376], ["O", 0.3273, 0.8418, 0.0593], ["Al", 0.5148, 0.6227, 0.6995], ["O", 0.9704, 0.7013, 0.8542], ["O", 0.3558, 0.3789, 0.5161], ["Ta", 0.0665, 0.4891, 0.5517], ["O", 0.2339, 0.2675, 0.7745], ["O", 0.2798, 0.2543, 0.2955], ["Ta", 0.8224, 0.5923, 0.4767], ["O", 0.4999, 0.2244, 0.4044], ["O", 0.6783, 0.9896, 0.2328], ["O", 0.5313, 0.8341, 0.9787], ["O", 0.6642, 0.4916, 0.1185], ["O", 0.9417, 0.7722, 0.0961], ["Ta", 0.3929, 0.3648, 0.3616], ["O", 0.6181, 0.7043, 0.1954], ["O", 0.7395, 0.5082, 0.5946], ["Ta", 0.8531, 0.3174, 0.3502], ["O", 0.4262, 0.2499, 0.9463], ["O", 0.8257, 0.8316, 0.2869], ["O", 0.5329, 0.4687, 0.682], ["O", 0.6276, 0.8824, 0.4517], ["O", 0.167, 0.9493, 0.5241], ["O", 0.721, 0.4504, 0.8567], ["O", 0.1394, 0.3544, 0.5861], ["O", 0.2128, 0.6541, 0.9747], ["Ta", 0.8744, 0.7955, 0.9402], ["Ta", 0.466, 0.7436, 0.1081], ["Ta", 0.5684, 0.1962, 0.236], ["O", 0.3033, 0.0971, 0.0858], ["O", 0.7745, 0.0676, 0.718], ["O", 0.9195, 0.9907, 0.5498], ["O", 0.9544, 0.9379, 0.9198], ["Ta", 0.6542, 0.5689, 0.9553], ["O", 0.7216, 0.2381, 0.2846], ["Ta", 0.2184, 0.2134, 0.1516], ["O", 0.8873, 0.2075, 0.4635], ["O", 0.1736, 0.0318, 0.7597], ["O", 0.2163, 0.3189, 0.0343], ["O", 0.9356, 0.443, 0.4639], ["O", 0.5533, 0.0706, 0.6098], ["Ta", 0.8763, 0.1313, 0.6097], ["Al", 0.0173, 0.6792, 0.7156], ["O", 0.4911, 0.8515, 0.2471], ["O", 0.8712, 0.0947, 0.0866], ["Ta", 0.243, 0.6325, 0.3115], ["Al", 0.1175, 0.1694, 0.7828], ["O", 0.3259, 0.1623, 0.5813], ["O", 0.4829, 0.3215, 0.2043], ["Ta", 0.5108, 0.8782, 0.58], ["Ta", 0.6336, 0.8999, 0.8762], ["O", 0.1449, 0.5771, 0.4495], ["Al", 0.5579, 0.1927, 0.933], ["O", 0.9113, 0.6144, 0.3201], ["O", 0.2605, 0.9487, 0.2751], ["Ta", 0.2019, 0.9027, 0.6774], ["Ta", 0.6402, 0.5461, 0.2686], ["O", 0.091, 0.1137, 0.1606], ["O", 0.9624, 0.3151, 0.2475], ["O", 0.3575, 0.8835, 0.648], ["Ta", 0.6639, 0.8414, 0.3032], ["Al", 0.1897, 0.8821, 0.3944], ["O", 0.5022, 0.6127, 0.0207], ["O", 0.0409, 0.8419, 0.3756], ["Al", 0.4493, 0.1238, 0.5131], ["O", 0.2839, 0.4746, 0.3062], ["O", 0.3108, 0.4601, 0.8618], ["Ta", 0.2541, 0.6009, 0.8277], ["Al", 0.2035, 0.804, 0.9682], ["O", 0.5763, 0.8786, 0.725], ["Al", 0.7322, 0.0425, 0.1011], ["Al", 0.2746, 0.2924, 0.6195], ["Al", 0.2552, 0.9609, 0.1232], ["O", 0.1215, 0.6862, 0.2243], ["O", 0.5917, 0.059, 0.8606], ["O", 0.2777, 0.7592, 0.4053], ["O", 0.6273, 0.1571, 0.0717], ["Al", 0.3036, 0.3169, 0.9065], ["O", 0.5109, 0.4904, 0.3416], ["O", 0.7402, 0.9244, 0.0072], ["Ta", 0.9627, 0.7462, 0.254], ["O", 0.7658, 0.6705, 0.994], ["O", 0.8651, 0.7445, 0.5093], ["O", 0.1358, 0.5766, 0.7108], ["O", 0.9448, 0.5831, 0.6229], ["Al", 0.411, 0.9616, 0.31], ["O", 0.1989, 0.7998, 0.8155], ["O", 0.9989, 0.1869, 0.6921], ["O", 0.7541, 0.4615, 0.3519], ["O", 0.0554, 0.8039, 0.6389], ["O", 0.3799, 0.6589, 0.7557], ["O", 0.6051, 0.6426, 0.8203], ["O", 0.1323, 0.9222, 0.0423], ["Ta", 0.674, 0.3991, 0.7064], ["O", 0.4249, 0.98, 0.4561], ["O", 0.6101, 0.2613, 0.8024], ["O", 0.6934, 0.663, 0.3876], ["O", 0.7675, 0.8216, 0.8198], ["O", 0.3624, 0.661, 0.2027], ["O", 0.729, 0.2622, 0.6275]]}, "structure_after_r2scan": {"lattice_angstrom": [[12.057, -0.02, 0.095], [-0.02, 12.052, 0.135], [0.095, 0.135, 10.989]], "sites_fractional": [["O", 0.0679, 0.1444, 0.9296], ["Al", 0.6573, 0.1866, 0.6716], ["Ta", 0.0151, 0.0377, 0.0348], ["O", 0.5042, 0.7146, 0.5742], ["Al", 0.9743, 0.8444, 0.5113], ["O", 0.4682, 0.0882, 0.2322], ["O", 0.323, 0.8286, 0.044], ["Al", 0.5025, 0.6259, 0.7039], ["O", 0.9533, 0.7101, 0.8425], ["O", 0.345, 0.3756, 0.5158], ["Ta", 0.0599, 0.4793, 0.5598], ["O", 0.2448, 0.2471, 0.7754], ["O", 0.2875, 0.2555, 0.2884], ["Ta", 0.8298, 0.5957, 0.4827], ["O", 0.4877, 0.232, 0.4037], ["O", 0.6826, 0.9851, 0.24], ["O", 0.5342, 0.8437, 0.9837], ["O", 0.6642, 0.5091, 0.1275], ["O", 0.945, 0.7686, 0.0858], ["Ta", 0.3899, 0.3703, 0.3538], ["O", 0.6071, 0.7075, 0.2064], ["O", 0.7411, 0.5353, 0.6152], ["Ta", 0.831, 0.3256, 0.3695], ["O", 0.4418, 0.2503, 0.9409], ["O", 0.8231, 0.8218, 0.2773], ["O", 0.5235, 0.4814, 0.6815], ["O", 0.6279, 0.8754, 0.4583], ["O", 0.1762, 0.948, 0.5201], ["O", 0.7062, 0.4664, 0.8703], ["O", 0.1324, 0.3493, 0.5963], ["O", 0.2071, 0.6379, 0.9863], ["Ta", 0.8656, 0.8066, 0.928], ["Ta", 0.463, 0.7497, 0.1118], ["Ta", 0.5663, 0.2079, 0.2406], ["O", 0.3075, 0.0767, 0.0719], ["O", 0.7841, 0.1165, 0.6914], ["O", 0.9231, 0.9728, 0.5405], ["O", 0.9571, 0.9385, 0.9185], ["Ta", 0.6514, 0.5876, 0.9605], ["O", 0.7064, 0.2414, 0.312], ["Ta", 0.2309, 0.1893, 0.1499], ["O", 0.9007, 0.2101, 0.4681], ["O", 0.1922, 0.0084, 0.7777], ["O", 0.2236, 0.2939, 0.0292], ["O", 0.9254, 0.44, 0.4794], ["O", 0.5526, 0.111, 0.6126], ["Ta", 0.912, 0.1128, 0.5991], ["Al", 0.0309, 0.6786, 0.7163], ["O", 0.4951, 0.8605, 0.2454], ["O", 0.8805, 0.079, 0.1014], ["Ta", 0.2331, 0.6276, 0.3098], ["Al", 0.1408, 0.1434, 0.7898], ["O", 0.3109, 0.1577, 0.5647], ["O", 0.4899, 0.3306, 0.1964], ["Ta", 0.5025, 0.8673, 0.5768], ["Ta", 0.6338, 0.9156, 0.8778], ["O", 0.1374, 0.5555, 0.4437], ["Al", 0.5722, 0.1976, 0.9302], ["O", 0.9112, 0.6106, 0.3158], ["O", 0.2756, 0.9392, 0.2726], ["Ta", 0.2039, 0.8902, 0.6781], ["Ta", 0.6355, 0.554, 0.2852], ["O", 0.1024, 0.1017, 0.1735], ["O", 0.9153, 0.334, 0.2423], ["O", 0.3532, 0.8677, 0.6518], ["Ta", 0.6671, 0.8386, 0.3019], ["Al", 0.1899, 0.874, 0.3883], ["O", 0.5005, 0.6229, 0.0263], ["O", 0.0439, 0.8439, 0.3627], ["Al", 0.4429, 0.1289, 0.5176], ["O", 0.2888, 0.4782, 0.2931], ["O", 0.3039, 0.4451, 0.8612], ["Ta", 0.2496, 0.5833, 0.8351], ["Al", 0.1934, 0.7837, 0.9755], ["O", 0.5691, 0.8909, 0.7195], ["Al", 0.7383, 0.0467, 0.1057], ["Al", 0.2636, 0.2826, 0.6111], ["Al", 0.2609, 0.9453, 0.1116], ["O", 0.1168, 0.6823, 0.2196], ["O", 0.5986, 0.0632, 0.8739], ["O", 0.2535, 0.7454, 0.4163], ["O", 0.6436, 0.1648, 0.0769], ["Al", 0.3168, 0.3041, 0.9021], ["O", 0.5075, 0.491, 0.3513], ["O", 0.7423, 0.9302, 0.0096], ["Ta", 0.9601, 0.7435, 0.2505], ["O", 0.7571, 0.6921, 0.9914], ["O", 0.8721, 0.744, 0.5031], ["O", 0.1318, 0.5662, 0.7164], ["O", 0.9528, 0.5891, 0.6222], ["Al", 0.4198, 0.9704, 0.3046], ["O", 0.1803, 0.7757, 0.8142], ["O", 0.0346, 0.1514, 0.6851], ["O", 0.7459, 0.4692, 0.3702], ["O", 0.0653, 0.796, 0.6257], ["O", 0.371, 0.6498, 0.766], ["O", 0.599, 0.6547, 0.8155], ["O", 0.1319, 0.9062, 0.0513], ["Ta", 0.6615, 0.4228, 0.7073], ["O", 0.435, 0.9849, 0.4604], ["O", 0.6328, 0.2715, 0.802], ["O", 0.6994, 0.6655, 0.397], ["O", 0.7657, 0.8481, 0.804], ["O", 0.3581, 0.6754, 0.2136], ["O", 0.6973, 0.3138, 0.5905]]}, "run_times": ["r²SCAN and HSE06 on the channel's crystal in our DFT code (8 atoms): 279 s on 16 vCPUs (AMD EPYC).", "melt, quench and vibrations of the glass with PET-MAD, 6 runs (105 atoms): 1,544 to 1,998 s each on 4 vCPUs (AMD EPYC, Intel Xeon).", "r²SCAN relaxation of the glass in our DFT code, 6 runs (105 atoms): 143 to 488 s each on 16 vCPUs (AMD EPYC).", "levels of the glass in our DFT code, once with HSE06 and twice with dielectric-dependent PBE0, 6 runs (105 atoms): 181 to 343 s each on 16 vCPUs (AMD EPYC).", "melt and quench of the insulator on the channel with PET-MAD, 10 runs (249 atoms): 1,349 to 2,766 s each on 16 vCPUs (AMD EPYC).", "r²SCAN relaxation of the stack in our DFT code, 10 runs (249 atoms): 269 to 1,065 s each on 16 vCPUs (AMD EPYC, Intel Xeon)."]}